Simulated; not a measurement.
{"film": "amorphous MgSiO₃", "guest": "Cs", "method": "Plane-wave PAW DFT in our DFT code, at Γ, in fixed periodic cells with one added atom of the guest. Many starts were proposed by a learned potential, and r²SCAN found every structure here, with a cutoff of 330 eV, coarse grids and a held total spin. Energies are single points at those structures, with a free spin and the program's search for lower electronic states, in r²SCAN, r²SCAN+rVV10 and PBEsol at 570 eV, and in HSE06 and DD-PBE0 at 510 eV. (The cutoffs are smooth, and the program's warnings quote their upper ends, 10% higher.) Another method may prefer another site, spin or path than r²SCAN's. DD-PBE0 is PBE0 with 1/ε∞ of exact exchange, here 0.4. A full shell with a wide gap was tested for a magnetic state only in r²SCAN. There is no spin–orbit coupling, and no thermal or zero-point term. A cell's highest filled and lowest empty Kohn–Sham levels are given where they lie at the guest, shifted for its images, which can put them outside the gap.", "cells": "The film is modelled by 5 periodic cells, with no surface, which were chosen from 8 for a low energy and a wide gap. They were quenched from the melt, with springs to keep hot anions from pairing: 5 by the learned potential NEP89, under 1 GPa, at a median of about 9 K/ps. The learned potential PET-MAD-S 1.6 then annealed each briefly and kept whichever of 210 or more local disturbances lowered it, and r²SCAN+rVV10 relaxed it to zero stress. This record uses 2 of them.", "check_against_measurements": "We found no measured energy of solution or charge level to check these against. Ten ions' bonds in silica, two silicate glasses and As₂Se₃ were a mean of 3.7% from those in X-ray absorption, and mostly too long, which missed our mark of 3%. The measured ions have compensating charges nearby, which these lack, and six are in a glass of another composition.", "known_errors": "Cells scatter by a median 0.14 eV, and in 10 trials another seed's first search moved the stablest energy by a mean of 0.15 eV (each about 6% of a typical one), and at worst by 0.65 eV. In cells four times as large, 9 energies at charge +1 moved by a mean of 0.02 eV (about 1%), 16 at +2 by 0.10 eV (2%), and 10 at higher charges by 0.25 eV (5%), and at worst by 0.53 eV. About a tenth of charged sites have a potential that is centred away from the guest, and can be further off. VASP's r²SCAN, at the same structures, differed from 21 energies of solution by a mean of 0.04 eV (1.5%). A search twice as hard found a site over 0.1 eV lower for 16 of 81 charges, and ended that much higher for 3. Real films have rarer and deeper sites, and other defects, than a few small cells do, and their density may differ.", "film_alone": {"atoms_in_a_cell": {"Mg": 22, "O": 66, "Si": 22}, "density_g_per_cm3": 2.81, "r²SCAN_permittivity_at_Γ_as_a_median_of_three_cells": {"static": 7.14, "optical": 2.53}, "gap_at_Γ_eV": {"r²SCAN": 4.49, "r²SCAN+rVV10": 4.39, "PBEsol": 3.8, "HSE06": 5.57, "DD-PBE0": 7.84}}, "definitions": "An energy of solution is that of moving one atom from its own crystal (bcc Cs, relaxed in each semilocal method on a dense mesh), or from the vacuum, to the lowest site found in a cell. Any electrons go to or from the middle of that method's gap. A real contact sets another Fermi level, and each eV higher adds the charge × 1 eV, so a negative energy needn't mean that the metal dissolves. A charge is the whole cell's, and needn't be the guest's oxidation state. Its images are corrected by Kumagai and Oba's scheme. Charges from 0 to +1 were tried. A learned potential relaxed over 100 starts in a cell, in its voids and its bonds, and at each charge r²SCAN relaxed the lowest few and some others. The guest replaces no atom, so a slow reaction with the film could end lower. A charge has values only if r²SCAN leaves no loose electron, hole or spin in the film in at least half of the cells, though the film's own bonds may take up or give a pair of electrons. A level under 0 or over the gap lies in a band. Two of the film's atoms count as bonded up to 0.33 Å over their covalent radii's sum, unless both are Si, Ge, B or P and they share two or more N, O or C neighbours. A bond is listed as broken or made only if their distance also changes by over 0.5 Å, and a metal's contacts with metals, Si or Ge aren't listed.", "stablest_charge_at_mid-gap": {"r²SCAN": "+1", "r²SCAN+rVV10": "+1", "PBEsol": "+1", "HSE06": "+1", "DD-PBE0": "+1"}, "its_mean_energy_of_solution_eV": {"from_its_crystal": {"r²SCAN": -1.89, "r²SCAN+rVV10": -2.3, "PBEsol": -1.89}, "from_the_free_atom": {"r²SCAN": -2.56, "r²SCAN+rVV10": -3.07, "PBEsol": -2.67, "HSE06": -2.43, "DD-PBE0": -2.78}}, "references'_moments_μB": {"the_free_atom": 1.0}, "methods_agree_on": {"the_sign_from_its_crystal": true, "the_sign_from_the_free_atom": true}, "by_charge": {"+1": {"mean_from_its_crystal_eV": {"r²SCAN": -1.89, "r²SCAN+rVV10": -2.3, "PBEsol": -1.89}, "mean_from_the_free_atom_eV": {"r²SCAN": -2.56, "r²SCAN+rVV10": -3.07, "PBEsol": -2.67, "HSE06": -2.43, "DD-PBE0": -2.78}, "r²SCAN_lowest_sites": {"cell 1": {"from_its_crystal_eV": -1.76, "the_same_in_VASP_6.6.1_eV": -1.75, "charge_correction_in_that_eV": 0.29, "film's_bonds_changed": {"broken": {"Mg–O": 3}, "made": {"Mg–O": 6}}, "neighbours_Å": "O 2.84, O 2.90, O 2.90, O 3.17, O 3.21, O 3.25, O 3.38, O 3.38, O 3.48", "guest's_Bader_charge_e": 0.86, "cell's_moment_μB": 0, "atoms_within_3.6_Å_of_the_guest_xyz": "O -0.92 -0.07 -2.69; O 2.72 0.93 0.34; O -0.92 -1.92 1.97; O -0.66 0.80 3.00; O -1.44 2.41 -1.55; O 1.01 2.95 0.93; Mg 1.13 -1.95 2.40; O 1.76 -0.12 2.88; O 1.53 -2.81 -1.11; Si -1.83 1.30 -2.66; O -3.38 -0.82 0.02; Mg -0.48 3.52 -0.28"}, "cell 2": {"from_its_crystal_eV": -2.01, "charge_correction_in_that_eV": 0.3, "film's_bonds_changed": {"broken": {"Mg–O": 5}, "made": {"Mg–O": 9}}, "neighbours_Å": "O 2.88, O 2.93, O 3.03, O 3.06, O 3.15, O 3.25, O 3.30, O 3.51, O 3.55, O 3.61", "guest's_Bader_charge_e": 0.87, "cell's_moment_μB": 0, "highest_filled_level": {"over_the_film's_valence_edge_eV": -0.41, "share_on_the_guest": 0.01}, "atoms_within_3.6_Å_of_the_guest_xyz": "O 0.09 -0.48 -2.84; O 0.03 -1.83 2.29; O -1.51 1.06 2.40; O 2.33 -0.52 1.91; O 1.70 1.43 -2.24; O 0.41 3.14 -0.73; O 0.64 2.58 1.94; Si 0.43 1.07 -3.22; Si 1.63 -1.80 2.50; O 1.67 -2.43 -1.91; Mg -1.59 -1.11 2.96; O -3.40 0.83 0.62"}}}}, "charges_with_no_value": {"0": "In r²SCAN an electron lies in the film, away from the guest, in most or all of the cells."}, "doubts": ["Some of these results are doubtful; see the notes after them."], "notes_on_the_results": {"doubts": ["At charge +1 in cell 2, the film ends 0.08 eV lower in r²SCAN once the guest is taken out again, and that gain isn't counted."]}, "run_times": ["relaxations with a learned potential, and not DFT, 8 runs (111 atoms): 6 to 41 s each on one shared H100.", "relaxations at each charge, in r²SCAN at the searches' cutoff, in our DFT code, 2 runs (111 atoms): 35 to 39 s each on one H100.", "single points in r²SCAN, then r²SCAN+rVV10, then PBEsol, with the search for lower states, in our DFT code, 4 runs (110 to 111 atoms): 44 to 92 s each on 8 vCPUs (AMD EPYC, AMD EPYC 9755).", "single points in HSE06, then DD-PBE0, with the search for lower states, in our DFT code, 2 runs (110 atoms): 12 s each on one H200.", "relaxations at each charge, in r²SCAN at the searches' cutoff, in our DFT code: 1 s on 4 vCPUs (AMD EPYC 9755).", "relaxations of the film with the guest taken out, in r²SCAN at the searches' cutoff, in our DFT code, 2 runs (110 atoms): 71 to 107 s each on 4 vCPUs (AMD EPYC 9755).", "single points in r²SCAN, with the search for lower states, in our DFT code, 2 runs (110 atoms): 51 to 62 s each on 8 vCPUs (AMD EPYC 9755).", "single points in HSE06, then DD-PBE0, with the search for lower states, in our DFT code, 2 runs (111 atoms): 20 to 21 s each on one H100.", "the free atom in r²SCAN, in our DFT code (1 atoms): 30 s on 8 vCPUs (AMD EPYC).", "the free atom in r²SCAN+rVV10, in our DFT code (1 atoms): 37 s on 8 vCPUs (AMD EPYC).", "the free atom in PBEsol, in our DFT code (1 atoms): 22 s on 8 vCPUs (AMD EPYC).", "the free atom in HSE06, in our DFT code (1 atoms): 32 s on 8 vCPUs (AMD EPYC).", "the free atom in DD-PBE0, in our DFT code (1 atoms): 64 s on 8 vCPUs (AMD EPYC 9755).", "the guest's own crystal, relaxed in r²SCAN, in our DFT code (1 atoms): 26 s on 8 vCPUs (AMD EPYC).", "the guest's own crystal, relaxed in r²SCAN+rVV10, in our DFT code (1 atoms): 19 s on 8 vCPUs (AMD EPYC).", "the guest's own crystal, relaxed in PBEsol, in our DFT code (1 atoms): 12 s on 8 vCPUs (AMD EPYC)."]}